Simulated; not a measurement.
{"formula": "BaSrCuGa", "space_group": "R3m", "property": "magnetic ground state among collinear orders", "method": {"name": "r²SCAN+rVV10", "program": "dft", "known_error": "On metals with no moment on V to Ni or in an f shell in our tests, it told rightly whether a magnet has a net moment or is an antiferromagnet in 4 of 7, gave moments to 7 of 18 that have no magnetic order, and made weak magnets' moments several times too large. Its competing phases and elements may have used any of our builds. Put on one zero, their energies agreed within 0.13 meV per atom in nine of ten, but about one magnetic run in fifty ended in another state."}, "notes": ["The moments are spins alone, and a site's is that within a sphere whose radius is about 0.4 of its atom's shortest bond.", "The polarisation is averaged over about 0.1 eV."], "caution": "Some of these results are doubtful; see the notes after them.", "values": {"magnetic_order": "ferromagnetic", "kind_of_order_is_decided_in_this_method": false, "net_moment_μB_per_formula_unit": 0.31, "magnetisation_T": 0.026, "site_moments_μB": {"Ba": 0.04}, "spin_polarisation_at_fermi_level_percent": 63, "list_of_orders": [{"order": "parallel spins", "energy_meV_per_magnetic_atom": 0}, {"order": "no moments", "energy_meV_per_magnetic_atom": 11.0}]}, "structure": {"cell": {"a": 4.406, "c": 24.833}, "sites": [["Ba", "3a", 0, 0, 0], ["Sr", "3a", 0, 0, 0.1689], ["Cu", "3a", 0, 0, 0.4221], ["Ga", "3a", 0, 0, 0.7552]], "relaxed_in": "r²SCAN+rVV10", "starting_structure": "a calculated one from the Alexandria database"}, "ground_state": {"method": "r²SCAN+rVV10", "program": "dft", "energy_above_hull_meV_per_atom": 33}, "notes_on_the_results": {"notes": ["By their coarse meshes of k-points, the list's energies can be several meV off.", "The magnetic order is undecided, since no order with opposed spins was tried. The values are for parallel spins. DFT often gives a metal weak moments that the real one lacks, so this one's may not be real.", "This is the lowest state found from two collinear starts. The list's distances and energies, per Ba, are from rougher runs with fewer k-points, on the structure relaxed from parallel spins. With the two compared states relaxed and with the full k-points, the best other state lies 7.7 meV per Ba higher. Most of the moment lies outside the spheres of the atoms that count as magnetic, so these energies aren't couplings between those atoms' spins."]}}